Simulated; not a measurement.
{"formula": "Ca4Al3Si", "space_group": "Pmm2", "property": "relaxed structure and formation energy", "method": {"name": "r²SCAN", "program": "dft", "known_error": "On alloys and other crystals with few anions or none in our tests, it missed measured formation enthalpies by 0.05 eV per atom and volumes by 1.5% on average. Its competing phases and elements may have used any of our builds. Put on one zero, their energies agreed within 0.13 meV per atom in nine of ten, but about one magnetic run in fifty ended in another state."}, "notes": ["A learned potential took the relaxation's first steps, and DFT finished it. No distortion of lower symmetry was looked for, except any that an order of spins or orbitals brings, so the crystal may be unstable against one.", "The hull is built from a list of measured and predicted phases of these elements, in the same method. Most of those were relaxed by a learned potential and then loosely by DFT, which in a few left the potential's cell as it was.", "The states at the Fermi level are averaged over about 0.1 eV.", "A label such as Ca1 counts that element's sites, in the structure's order.", "The formation energy is relative to fcc Ca, fcc Al and diamond Si.", "Our list of phases has no other structure of this formula, so none was compared."], "structure": {"cell": {"a": 4.26, "b": 4.508, "c": 11.36}, "sites": [["Ca", "1a", 0, 0, 0], ["Ca", "1b", 0, 0.5, 0.496], ["Ca", "1c", 0.5, 0, 0.2765], ["Ca", "1d", 0.5, 0.5, 0.7895], ["Al", "1a", 0, 0, 0.7075], ["Al", "1b", 0, 0.5, 0.1995], ["Al", "1c", 0.5, 0, 0.5752], ["Si", "1d", 0.5, 0.5, 0.0722]], "relaxed_in": "r²SCAN", "before_relaxation": {"source": "a calculated one from the Alexandria database", "space_group": "Pmm2", "cell": {"a": 4.183, "b": 4.551, "c": 11.426}, "sites": [["Ca", "1a", 0, 0, 0], ["Ca", "1b", 0, 0.5, 0.4931], ["Ca", "1c", 0.5, 0, 0.2757], ["Ca", "1d", 0.5, 0.5, 0.7903], ["Al", "1a", 0, 0, 0.7106], ["Al", "1b", 0, 0.5, 0.1989], ["Al", "1c", 0.5, 0, 0.5693], ["Si", "1d", 0.5, 0.5, 0.0703]]}}, "values": {"formation_energy_eV_per_atom": -0.348, "energy_above_hull_meV_per_atom": 65, "cohesive_energy_eV_per_atom": 3.32, "band_gap_eV": 0.0, "states_at_fermi_level_per_eV_per_atom": 0.64, "unenhanced_sommerfeld_coefficient_mJ_per_K2_per_mol_of_atoms": 1.51, "density_g_per_cm3": 2.05, "volume_Å3_per_atom": 27.27, "magnetic_order": "none", "dimensions_of_bonding": 3, "is_polar": true, "nearest_neighbours_Å": {"Al–Si": 2.57, "Al–Al": 2.61, "Ca–Al": 3.2, "Ca–Si": 3.21}, "neighbours": {"Ca1": "3 Al (2 at 3.20 and 1 at 3.32 Å), 4 Si at 3.21 Å and 6 Ca (2 at 3.79 and 4 at 3.92 Å)", "Ca2": "7 Al (4 at 3.23, 2 at 3.29 and 1 at 3.37 Å) and 6 Ca (2 at 3.96 and 4 at 3.98 Å)", "Ca3": "5 Al (4 at 3.22 and 1 at 3.39 Å), 2 Si at 3.23 Å and 6 Ca (2 at 3.79 and 4 at 3.98 Å)", "Ca4": "1 Si at 3.21 Å, 6 Al (4 at 3.24 and 2 at 3.32 Å) and 6 Ca (4 at 3.92 and 2 at 3.96 Å)", "Al1 and Al3": "2 Al at 2.61 Å (110° apart) and 7 Ca at 3.23 to 3.39 Å", "Al2": "2 Si at 2.57 Å (112° apart) and 7 Ca (2 at 3.20, 4 at 3.22 and 1 at 3.37 Å)", "Si": "2 Al at 2.57 Å (112° apart) and 7 Ca (5 at 3.21 and 2 at 3.23 Å)"}, "lowest_mixture_of_other_formulas": [{"formula": "Ca4Al5", "space_group": "P6_3/mmc", "share_of_atoms": 0.375, "formation_energy_eV_per_atom": -0.315, "structure_is_by_analogy": true}, {"formula": "Ca2Si", "space_group": "Pnma", "share_of_atoms": 0.375, "formation_energy_eV_per_atom": -0.544, "structure_is_from": "the Materials Project"}, {"formula": "CaAl2", "space_group": "Fd-3m", "share_of_atoms": 0.25, "formation_energy_eV_per_atom": -0.363, "structure_is_from": "the Materials Project"}], "energy_above_that_mixture_meV_per_atom": 65}, "notes_on_the_results": {"notes": ["The relaxed crystal is itself among the listed phases, one from Alexandria.", "No moments survive from a start with parallel spins."]}, "run_times": {"relaxation_and_ground_state": ["The learned potential PET-MAD, first guess at the structure, which DFT may not use (8 atoms): 13 s on 4 vCPUs (AMD EPYC).", "r²SCAN single point, 4 runs (8 atoms): from 9 s (168 k-points, light settings) to 25 s (168 k-points, spin-polarised, light settings) on 4 vCPUs (AMD EPYC), summing to 79 s.", "r²SCAN relaxation (8 atoms, 196 k-points, 6 steps): 12 s on 16 vCPUs (AMD EPYC).", "r²SCAN single point with band energies (8 atoms, 210 k-points, bands at 186 k-points): 9 s on 16 vCPUs (AMD EPYC).", "Together these used 12 vCPU-minutes."]}}